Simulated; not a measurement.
{"formula": "Ba2ZnAs2", "space_group": "Ibam", "property": "band gap under pressure", "method": {"name": "r²SCAN+rVV10, from cells of slightly less and more volume with the shape and atoms relaxed, at 0 K", "program": "dft", "known_error": "In our tests of r²SCAN on nine mostly stiff crystals without moments, the gap's dE/d ln V was on average 1.0 eV from the measured one and its dE/dP 7 meV per GPa, though a soft crystal's error per GPa can be many times that."}, "caution": "The crystal's structure or ground state is in some doubt; see the notes after the results.", "values": {"gap_slope_with_pressure_meV_per_GPa": -51.8, "gap_slope_with_log_volume_eV": 2.24, "least_direct_gap_slope_with_log_volume_eV": 1.91, "hydrostatic_bulk_modulus_GPa": 43.3}, "structure": {"cell": {"a": 6.873, "b": 13.428, "c": 6.545}, "sites": [["Ba", "8j", 0.1959, 0.3609, 0], ["Zn", "4a", 0, 0, 0.25], ["As", "8j", 0.2012, 0.1074, 0]], "relaxed_in": "r²SCAN+rVV10", "starting_structure": "a measured one from the Crystallography Open Database"}, "ground_state": {"method": "r²SCAN+rVV10", "program": "dft", "energy_above_hull_meV_per_atom": 0, "band_gap_eV": 0.88, "magnetic_order": "none"}, "notes_on_the_results": {"notes": ["With 2% less and more volume (steps of 0.02 in ln V), and the shape and atoms relaxed, the pressure changes by +0.91 and −0.82 GPa, which is a bulk modulus of 43.3 GPa. Each 1% of volume changes a by 0.34%, b by 0.33% and c by 0.33%.", "The r²SCAN+rVV10 gap changes by −46 meV when squeezed and by +44 meV when stretched, so dE/d ln V is 2.24 eV and dE/dP is −51.8 meV per GPa.", "The least direct gap changes by −39 meV when squeezed and by +37 meV when stretched, so its dE/d ln V is 1.91 eV and its dE/dP is −44.2 meV per GPa.", "The remaining notes are on the crystal's structure and ground state.", "Learned potentials relaxed some other structures of this formula and put them higher, and DFT didn't calculate them, so one may still be lower.", "At its size, the gap in r²SCAN+rVV10 is typically 20 to 40% too narrow, by our tests, and can be under half the real one."]}, "run_times": {"this_property": ["r²SCAN+rVV10 relaxation in a fixed cell, 6 runs (10 atoms, 128 k-points): from 6 s (1 step) to 13 s (4 steps) on 16 vCPUs (AMD EPYC), summing to 59 s.", "r²SCAN+rVV10 single point with band energies, 3 runs (10 atoms, 75 k-points, bands at 38 k-points): 5 to 6 s each on 16 vCPUs (AMD EPYC), summing to 17 s.", "Together these used 20 vCPU-minutes."]}}